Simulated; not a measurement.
{"formula": "Li4BiSc3S8", "space_group": "R-3m", "property": "refractive index and optical absorption", "method": {"name": "r²SCAN by independent particles, moved to HSE06's gap, without excitons, local fields, phonons or spin–orbit coupling", "program": "dft", "known_error": "In our tests on 54 crystals with direct gaps over 1.2 eV, it missed the refractive index measured below the gap by 3% on average, while Abbe numbers were about a quarter too high, and absorption near the edge was often only half the measured."}, "notes": ["If p, d or f levels of Bi form a band edge, spin–orbit coupling mixes them, which can brighten a weak or forbidden transition, though not one that parity forbids, and can shrink the spread between polarisations.", "The onsets share the error of HSE06's gap. In our tests on 150 semiconductors to which it gave 1 to 4 eV, HSE06 missed the measured gap by 0.3 eV on average, and was up to about 1 eV too narrow in ionic ones.", "Coordinates of k are in the reciprocal axes of the conventional cell."], "caution": "The crystal's structure or ground state is in some doubt; see the notes after the results.", "structure": {"cell": {"a": 7.554, "c": 18.369}, "sites": [["Li", "3a", 0, 0, 0], ["Li", "9e", 0.5, 0, 0], ["Bi", "3b", 0, 0, 0.5], ["Sc", "9d", 0.5, 0, 0.5], ["S", "6c", 0, 0, 0.2457], ["S", "18h", 0.1581, 0.8419, 0.0849]], "relaxed_in": "r²SCAN", "starting_structure": "a calculated one from the Alexandria database"}, "values": {"refractive_index_at_long_wavelengths": 2.57, "electronic_permittivity": 6.61, "refractive_index_at_589_nm": 2.76, "refractive_index_at_589_nm_by_polarisation": {"across c": 2.84, "along c": 2.59}, "birefringence_at_long_wavelengths": 0.181, "birefringence_at_589_nm": 0.252, "abbe_number": null, "onset_of_direct_absorption_at_1_per_μm_eV": 3.02, "onset_above_band_gap_eV": 0.68, "onset_of_direct_absorption_at_10_per_μm_eV": 3.38, "direct_absorption_at_589_nm_per_μm": 0, "efficiency_of_an_ideal_solar_cell_0.5_μm_thick_by_direct_absorption_percent": 3.4}, "ground_state": {"method": "r²SCAN", "program": "dft", "energy_above_hull_meV_per_atom": 21, "magnetic_order": "none"}, "notes_on_the_results": {"notes": ["Every transition is moved up by 0.62 eV, which makes the least direct gap 2.69 eV, as in HSE06. The band gap in HSE06 is 2.34 eV, and without phonons nothing is absorbed between the two. The calculated cell is nearly 4 copies of a smaller one, whose bands it folds together, so the least direct gap here may be an indirect gap of that smaller cell.", "The transition across r²SCAN's least direct gap, at the zone-boundary point k = (0, 0.5, 1) in this cell's folded zone, is weak: its Kane energy 2|p|²/m is 0.01 eV, as a mean over polarisations. The first transition at that point whose mean Kane energy is 1 eV or more lies 0.95 eV higher.", "Direct absorption that is under 1 per μm, but can still matter in a thick piece, begins at the least direct gap of 2.69 eV.", "Some polarisation reaches 1 per μm at 3.01 eV, and at 3.15 eV all of them do, a spread of 0.14 eV. By axis, it is first reached at 3.01 eV across c and 3.15 eV along c.", "Up to 10 eV, the mean ε₂, smoothed by 0.1 eV, has peaks of 8.5 at 4.4 eV and 13 at 5.4 eV.", "The mean index rises by 0.1702 from 656 to 486 nm, for an Abbe number of 10.3, which doesn't count, since the crystal absorbs at or near those wavelengths.", "Sunlight (AM1.5G) offers 8.3 mA/cm² above the band gap of 2.34 eV, of which a film 500 nm thick on a mirror, with no reflection at its front, absorbs 1.8 by direct transitions. With only the radiative loss of a perfect absorber with that gap, a film's efficiency would be 3.4%.", "The remaining notes are on the crystal's structure and ground state.", "Spin–orbit coupling narrows the gap in r²SCAN little, if at all. In our tests on such compounds of Pb, Bi or Po, that gap was typically 20 to 30% narrower than HSE06's, which may itself be too wide."]}, "run_times": {"this_property": ["HSE06 single point with band energies (16 atoms, 3×3×3 k-mesh, bands at 3 k-points): 28 s on 16 vCPUs (Intel Xeon).", "r²SCAN single point with independent-particle optics (16 atoms, 4×4×4 k-mesh, 129 bands, k·p interpolation between the k-points): 66 s on 4 vCPUs (Intel Xeon).", "r²SCAN single point with independent-particle optics (16 atoms, 4×4×4 k-mesh, 1 k-point for the optics, 41 empty bands): 23 s on 4 vCPUs (Intel Xeon).", "Together these used 13 vCPU-minutes."]}}